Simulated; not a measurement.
{"formula": "C10H13ClN2O4S", "space_group": "C2/m", "property": "Bader charges", "method": {"name": "r²SCAN+rVV10, with Bader's analysis of the density", "program": "our DFT code", "known_error": "In our tests on over 100 crystals, our DFT code's and VASP's mean charges of an element differed by 0.01 e in the median, and by about 0.3 e at most, in perchlorates, where our DFT code's match a calculation with all the electrons."}, "notes": ["Sites are numbered by element in the order of the structure's list, and are given only where an element's atoms differ by 0.05 e or more.", "A Bader charge is not an oxidation state: in a salt it's usually smaller, and in an alloy it also counts how the atoms share the space.", "Our own script averages the atoms' charges, and gives any maximum of the density on a bond between two like atoms of a non-metal or metalloid to those atoms.", "The remaining notes are on the crystal's structure and ground state.", "In a crystal of molecules, the gap in r²SCAN+rVV10 was typically 35 to 45% narrower than by G₀W₀ in our tests."], "caution": "The crystal's structure or ground state is in some doubt; see the notes after the results.", "structure": {"cell": {"a": 16.165, "b": 6.643, "c": 12.29, "beta": 109.02}, "sites": [["C", "4i", 0.1256, 0, 0.4266], ["C", "4i", 0.1629, 0, 0.3402], ["C", "4i", 0.1808, 0, 0.5402], ["C", "4i", 0.2535, 0, 0.3656], ["C", "4i", 0.2718, 0, 0.5685], ["C", "4i", 0.3076, 0, 0.479], ["C", "4i", 0.2967, 0, 0.7719], ["C", "4i", 0.3387, 0, 0.9792], ["C", "8j", 0.1237, 0.309, 0.9574], ["H", "4i", 0.0553, 0, 0.4068], ["H", "4i", 0.2819, 0, 0.297], ["H", "4i", 0.2676, 0, 0.9546], ["H", "4i", 0.378, 0, 0.4991], ["H", "4i", 0.3938, 0, 0.6971], ["H", "8j", 0.026, 0.3833, 0.6861], ["H", "8j", 0.0525, 0.307, 0.9345], ["H", "8j", 0.1398, 0.2989, 0.878], ["H", "8j", 0.1508, 0.1775, 1.0102], ["O", "4i", 0.3604, 0, 0.8714], ["O", "4i", 0.4976, 0, 0.7056], ["O", "8j", 0.0842, 0.183, 0.6419], ["N", "4i", 0.2146, 0, 0.7667], ["N", "4i", 0.3264, 0, 0.6817], ["S", "4i", 0.1345, 0, 0.65], ["Cl", "4i", 0.0951, 0, 0.198]], "relaxed_in": "r²SCAN+rVV10", "starting_structure": "a measured one from the Crystallography Open Database"}, "values": {"mean_charges_e": {"C": 0.27, "H": 0.19, "O": -1.3, "N": -1.48, "S": 3.27, "Cl": -0.24}, "charges_of_unlike_sites_e": {"C1": 0.04, "C2": 0.05, "C3": -0.19, "C4": 0.01, "C5": 0.45, "C6": 0.01, "C7": 1.94, "C8": 0.41, "C9": -0.01, "H1": 0.14, "H2": 0.09, "H3": 0.07, "H4": 0.11, "H5": 0.56, "H6": 0.63, "H7": 0.04, "H8": 0.04, "H9": 0.01, "O1": -1.14, "O2": -1.25, "O3": -1.4, "N1": -1.58, "N2": -1.38}, "mean_basin_volumes_Å3": {"C": 9.0, "H": 5.7, "O": 18.0, "N": 14.8, "S": 5.3, "Cl": 31.9}}, "ground_state": {"method": "r²SCAN+rVV10", "program": "our DFT code", "energy_above_hull_meV_per_atom": 241, "magnetic_order": "none"}, "notes_on_the_results": {"notes": ["The basins leave out 3% of the cell, where the density is under 0.001 electrons per bohr³.", "The remaining notes are on the crystal's structure and ground state.", "The crystal's relaxation moved far from the starting structure.", "Its volume ends 6% smaller than in the measured structure from which it began. The calculation leaves out thermal and zero-point expansion."]}, "run_times": {"this_property": ["Our DFT code, r²SCAN+rVV10 single point with Bader charges (62 atoms, 72 k-points): 25 s on 16 vCPUs (AMD EPYC)."]}}